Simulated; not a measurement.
{"formula": "C14H10AgN5O3S2", "space_group": "P2/c", "property": "orbital make-up of the electronic states", "method": {"name": "r²SCAN+rVV10, with Löwdin's projections of the states", "program": "our DFT code", "known_error": "In our tests on 61 crystals, our DFT code and VASP agreed within 0.05 eV on a centre and 1 point on a share nine times in ten, but another choice of orbitals often changes a share by 10 to 60% of itself, and typically moves a centre by 0.1 eV, or by 0.3 for an early metal's d and 0.7 for a metal's p."}, "notes": ["Our DFT code projects the states on free atoms' orbitals, made orthogonal by Löwdin's method, and our own script averages over energy, so counts and shares are approximate.", "A shell's centre is the mean energy of the middle 80% of its filled states, over all its element's atoms, and its marks are the means around their 10% and 90% points. Its count includes its share of the bonds, so a formally empty shell has one too.", "Energies are from the valence-band top, and states are counted down to −12 eV. A shell may have gaps between its marks, so its centre is a mean and needn't be a level. Weight in a distant band can pull a mark far out, and the centre too.", "The shares of the highest filled and the lowest empty state are means over any states that are degenerate with them. Those within 0.3 eV can differ, since a flatter band nearby can outweigh that state.", "The rest of the states lies in shells that aren't named, such as most elements' outer s, or in no orbital, as between the atoms. Most metals' empty p shells aren't projected on, so their neighbours' counts and shares take in part of that weight.", "The remaining notes are on the crystal's structure and ground state.", "r²SCAN+rVV10 puts Cu's and Ag's filled d levels too high, so such a compound's gap is typically 0.6 to 1.1 eV too narrow, and can close."], "caution": "Some of these results are doubtful; see the notes after them.", "structure": {"cell": {"a": 3.665, "b": 7.841, "c": 25.861, "beta": 94.69}, "sites": [["Ag", "2e", 0, 0.1222, 0.25], ["C", "4g", 0.0141, 0.4867, 0.0739], ["C", "4g", 0.0495, 0.4576, 0.5241], ["C", "4g", 0.1242, 0.3931, 0.6126], ["C", "4g", 0.2443, 0.2451, 0.5918], ["C", "4g", 0.3406, 0.0669, 0.1032], ["C", "4g", 0.4389, 0.1023, 0.8331], ["C", "4g", 0.4992, 0.1619, 0.3571], ["O", "2e", 0, 0.6731, 0.25], ["O", "4g", 0.1589, 0.4329, 0.2873], ["N", "2e", 0, 0.5133, 0.25], ["N", "4g", 0.3617, 0.0552, 0.3179], ["N", "4g", 0.3783, 0.1014, 0.6189], ["H", "4g", 0.0994, 0.3633, 0.4175], ["H", "4g", 0.106, 0.4137, 0.6537], ["H", "4g", 0.1974, 0.1, 0.0665], ["H", "4g", 0.365, 0.2169, 0.8114], ["H", "4g", 0.477, 0.2983, 0.3531], ["S", "4g", 0.23, 0.2527, 0.5248]], "relaxed_in": "r²SCAN+rVV10", "starting_structure": "a measured one from the Crystallography Open Database"}, "values": {"filled_shells": {"Ag 4d": {"electrons_per_atom": 9.8, "centre_eV": -1.64, "lower_mark_eV": -3.6, "upper_mark_eV": -0.4}, "C 2p": {"electrons_per_atom": 2.7, "centre_eV": -5.53, "lower_mark_eV": -10.0, "upper_mark_eV": -1.2}, "O 2p": {"electrons_per_atom": 4.5, "centre_eV": -3.44, "lower_mark_eV": -8.5, "upper_mark_eV": -0.7}, "N 2p": {"electrons_per_atom": 2.9, "centre_eV": -6.06, "lower_mark_eV": -10.4, "upper_mark_eV": -2.2}, "H 1s": {"electrons_per_atom": 0.7, "centre_eV": -7.2, "lower_mark_eV": -10.5, "upper_mark_eV": -4.9}, "S 3p": {"electrons_per_atom": 3.8, "centre_eV": -4.24, "lower_mark_eV": -8.2, "upper_mark_eV": -1.6}}, "shares_within_0.3_eV_of_the_valence_band_top_percent": {"O 2p": 35, "C 2p": 32, "Ag 4d": 20, "N 2p": 8, "S 3p": 1, "the rest": 4}, "shares_within_0.3_eV_of_the_conduction_band_bottom_percent": {"C 2p": 75, "S 3p": 16, "N 2p": 3, "H 1s": 1, "the rest": 5}, "shares_of_the_highest_filled_state_percent": {"C 2p": 85, "N 2p": 7, "S 3p": 4, "Ag 4d": 1, "the rest": 2}, "shares_of_the_lowest_empty_state_percent": {"C 2p": 74, "S 3p": 15, "N 2p": 3, "H 1s": 1, "O 2p": 1, "the rest": 6}}, "ground_state": {"method": "r²SCAN+rVV10", "program": "our DFT code", "energy_above_hull_meV_per_atom": 380, "magnetic_order": "none"}, "notes_on_the_results": {"notes": ["What a shell has below the lowest energy that is counted, as in the 2s bands of N, O and F, is left out, so its count can be short. That limit may run through a band here, so the marks and centres of N 2p and H 1s may depend on it.", "The remaining notes are on the crystal's structure and ground state.", "Its volume ends 6% smaller than in the measured structure from which it began. The calculation leaves out thermal and zero-point expansion."]}, "run_times": {"this_property": ["Our DFT code, r²SCAN+rVV10 single point with density of states (70 atoms, 84 k-points, 315-point k-mesh for the density of states): 2.8 min on 16 vCPUs (AMD EPYC)."]}}